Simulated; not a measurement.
{"formula": "TiVN2", "space_group": "P4/mmm", "property": "pair of antisites", "of": {"defect": "Ti and V on each other's sites", "charge": 0}, "method": {"name": "r²SCAN supercell, relaxed in a fixed cell", "program": "dft", "known_error": "It wasn't checked against measurement; in seven tests a larger cell changed it by up to 0.34 eV, and may change it by more where the two atoms aren't neighbours or leave their sites."}, "notes": ["Two nearby atoms of unlike elements, from among Ti and V, were exchanged in an antiferromagnetic supercell of 96 atoms that repeats every 10.3 Å, and all atoms were relaxed in the fixed cell.", "The remaining notes are on the crystal's structure and ground state.", "r²SCAN can give a metal moments that are too large, or that the real one lacks, and can choose the wrong order."], "caution": "Some of these results are doubtful; see the notes after them.", "values": {"energy_to_exchange_two_nearby_atoms_eV": 0.19}, "structure": {"cell": {"a": 2.975, "c": 4.195}, "sites": [["Ti", "1a", 0, 0, 0], ["V", "1d", 0.5, 0.5, 0.5], ["N", "1b", 0, 0, 0.5], ["N", "1c", 0.5, 0.5, 0]], "relaxed_in": "r²SCAN", "starting_structure": "an ordered model of a disordered alloy, made by putting other elements into a structure from the Materials Project or the Crystallography Open Database and relaxing it with the learned potential PET-OMat"}, "ground_state": {"method": "r²SCAN", "program": "dft", "energy_above_hull_meV_per_atom": 25, "magnetic_order": "antiferromagnetic"}, "notes_on_the_results": {"notes": ["The pair is Ti–V (2.97 Å), whose exchange takes 0.19 eV.", "The mean distance to the atoms that were nearest to each site goes from 2.10 to 2.11 Å with V on Ti's site (6 N) and from 2.10 to 2.09 Å with Ti on V's site (6 N).", "The exchanged atoms' moments: V +1.4 μB, against +1.4 on its own site. Each is counted in a sphere whose size follows the atom's shortest bond, so part of a change can come from that. It has a net moment of 0.71 μB.", "A learned potential (PET-OMat) finds the crystal itself ready to distort, which may be its own error, so DFT started from the undistorted crystal. Other minima weren't looked for, and one may be lower.", "The remaining notes are on the crystal's structure and ground state.", "In its magnetic order, a distortion strains the crystal by up to 0.3%, which is averaged out in the structure that is given."]}, "run_times": {"this_property": ["The learned potential PET-OMat, relaxations of a supercell with an antisite pair (96 atoms, 1 defect position): 45 s on 16 vCPUs (AMD EPYC).", "r²SCAN relaxation in a fixed cell, 2 runs (96 atoms, 3×3×3 k-mesh, spin-polarised): 6.6 min (5 steps) and 7.2 min (6 steps) on 16 vCPUs (AMD EPYC).", "r²SCAN single point, 4 runs (spin-polarised): from 14 s (8 atoms, 2,304 k-points) to 6.2 min (96 atoms, 3×3×3 k-mesh) on 16 vCPUs (AMD EPYC), summing to 14 min.", "r²SCAN single point (8 atoms, 324 k-points, spin-polarised): 12 s on 4 vCPUs (AMD EPYC).", "r²SCAN single point (96 atoms, 192 k-points, spin-polarised): 11 min on 32 vCPUs (AMD EPYC).", "Together these used 14 vCPU-hours.", "Its runs, timed or not, include those on the perfect crystal."]}}